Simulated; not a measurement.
{"formula": "CuZn15", "space_group": "P-6m2", "property": "optical response and colour of a metal", "method": {"name": "r²SCAN", "program": "dft", "known_error": "In our tests on 21 metals, its reflectance near 633 nm missed the measured one by 4 percentage points in the median, but by 19 to 28 in copper, TiN and AuAl₂, and in an earlier test by 38 in VN."}, "notes": ["The spectrum is that of independent particles, without local fields or spin–orbit coupling. The free electrons' damping isn't calculated, but taken as 0.1 eV. The transitions between bands are smeared by 0.1 eV, and their lifetimes, which would smooth peaks and dips, are left out.", "A reflectance is a flat surface's at normal incidence, and the colour is that of its mirror reflection in daylight. They and ε are means over polarisations. The film is free-standing and has that mean ε, and the sunlight is AM1.5G. The sphere is far smaller than the wavelength, and a value for a range is a mean over photon energy.", "The lowest plasmon is taken as the first energy at which ε₁ rises through zero with an ε₂ under 2, or under 5 if that zero is sharp. The strongest peak of energy loss can lie far higher. Over 8 eV ε₁ often grazes zero, so the plasmon can be many eV wide, and another zero could have counted. Its energy hasn't been tested against measurement."], "structure": {"cell": {"a": 5.416, "c": 8.68}, "sites": [["Cu", "1a", 0, 0, 0], ["Zn", "1b", 0, 0, 0.5], ["Zn", "2h", "1/3", "2/3", 0.2515], ["Zn", "3j", 0.4992, 0.5008, 0], ["Zn", "3k", 0.501, 0.499, 0.5], ["Zn", "6n", 0.8349, 0.1651, 0.2459]], "relaxed_in": "r²SCAN", "starting_structure": "a calculated one from the Alexandria database"}, "values": {"unscreened_plasma_energy_of_free_electrons_eV": 7.44, "least_unscreened_plasma_energy_over_polarisations_eV": 7.03, "polarisation_of_plasmon_and_onset": "along c", "lowest_plasmon_eV": 12.64, "interband_onset_eV": null, "reflectance_percent": {"450 nm": 82, "550 nm": 77, "633 nm": 75, "650 nm": 74}, "permittivity_at_633_nm": {"ε1": -19, "ε2": 54}, "interband_ε2": {"0.5 eV": 44, "0.75 eV": 21, "1 eV": 22, "1.25 eV": 25, "1.5 eV": 57, "2 eV": 52, "3 eV": 14, "5 eV": 2.3}, "plasmonic_quality_−ε1/ε2_at_633_nm": 0.35, "colour_CIELAB": {"L*": 90, "a*": 0, "b*": -4, "C*": 4}, "sunlight_absorbed_by_an_opaque_piece_percent": 24, "daylight_through_a_10_nm_film_percent": 6, "width_of_hyperbolic_range_eV": 0.0, "absorption_of_a_small_sphere_in_water_um2_per_um3": {"400 to 700 nm": 4.8, "700 to 1350 nm": 2.9}, "mean_interband_ε2_from_800_to_2500_nm": 30}, "ground_state": {"method": "r²SCAN", "program": "dft", "energy_above_hull_meV_per_atom": 6, "magnetic_order": "none"}, "notes_on_the_results": {"notes": ["The free electrons' plasma energy is 7.44 eV (7.0 across c and 8.2 along c). The plasmon is given for light polarised along c, where the crystal conducts best. With the transitions between bands, the lowest plasmon lies at 12.64 eV, where that polarisation's ε₁ rises through zero and ε₂, with the free electrons' part, is 0.95.", "Up to 8 eV, the mean ε₂ of the transitions between bands has a local peak of 61 at 1.7 eV. For light polarised along c, the ε₂ of the transitions between bands is already over 1 at 0.3 eV, the lowest energy that is looked at, so no onset is given. A clear window, in which it stays under 1 just above the plasmon, is looked for only where the plasmon lies under 5 eV.", "At 633 nm, depending on the polarisation, it reflects 73% across c and 78% along c, a contrast of 5 points.", "Between 0.5 and 5 eV, a small sphere of it in water absorbs with its most prominent peak at 1.12 eV, where its cross-section for each volume is 7.6 μm² per μm³ and ε is −3.6 + 11i for the polarisation that absorbs most. By 5 eV that cross-section has risen further, to 58. The sphere's plasmon needs ε₁ near −3.5 and a small ε₂.", "From 1.14 eV to 1.74 eV, ε₁ is negative for one polarisation and positive for another. But to count as hyperbolic it has to be larger in size than ε₂ in both, and no such range is 0.05 eV wide. Within that stretch it comes nearest at 1.19 eV, where ε is 9.3 + 13i across c and −34 + 48i along c."]}, "run_times": {"this_property": ["r²SCAN single point with independent-particle optics (16 atoms, 320 k-points, 171 bands, k·p interpolation between the k-points): 2.9 min on 4 vCPUs (AMD EPYC)."]}}